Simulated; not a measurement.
{"material": "amorphous SiO₂/largely crystalline HfO₂ with an oxide layer of 50% Lu and 50% Sc", "family": "dipole layers between amorphous silica and largely crystalline hafnia", "design": {"dopant": "Sc", "codopant": "Lu", "share": 50}, "added_cations_1e14_per_cm2": {"Lu": 3.63, "Sc": 3.63}, "method": "Learned potentials made this structure. NEP89 quenched the two films, and PET-MAD relaxed them, and then, with every mass set to 25 u, melted the middle of the stack at 5000 K, held it at 3200 K for 4.5 ps, cooled it to 1400 K in 9 ps and then to 100 K, and relaxed it. r²SCAN at 500 eV (PAW, Γ point, dipole correction) then relaxed it for up to 12 steps, towards 0.12 eV/Å. Atoms tagged 0 stayed where the potentials put them, and those tagged 2 moved as one body. The undoped stacks' and crystalline oxides' values were calculated beforehand in the DFT code, with the same PAW files. A threshold shift is the vacuum step of a blank, which is the same stack with a layer of HfO₂, less this stack's.", "check_against_measurements": "This method missed its check: for six elements, differences between mean shifts were 0.32 V off, where 0.25 was allowed and predicting no change gives 0.44. That supports a large change's direction, and not its size. The other quantities are unchecked. No measured shift was compared for Lu. Measured with Sc alone, in other stacks: −0.05 V for a whole film of its oxide, with fixed charge taken out (Adachi et al., ECS Transactions 11(4), 157, 2007).", "limits": "There is no silicon channel, gate metal or fixed charge, and the layer was put at the interface by hand. The potentials have no explicit long-range electrostatics. PET-MAD's energies favour large dipoles more than r²SCAN's do, so it probably exaggerates differences between layers. The slab's free faces can set its gap. The melt's height is fixed by an assumed volume for each oxide, which the added thickness mostly repeats.", "note": "This is one small glass. Its step scatters from glass to glass by 0.6 to 1.2 V, depending on the layer, so only the mean of many is a prediction. A state's shares are as the DFT code divides it among the atoms, and another division would give other shares.", "zero_of_the_shifts": "The blank only adds HfO₂ to HfO₂, which should shift nothing, yet its vacuum step lies 0.26 ± 0.05 V from that of the stack with no layer, for an unknown cause. So the zero of these shifts is unsure by about that much, and those from the blank were mostly more negative than the measured ones. This layer's mean shift is negative from the blank and positive from the stack with no layer, so the calculation doesn't show which way it moves a threshold.", "threshold_shift_of_all_cells_V": {"mean": -0.151, "standard_error": 0.079, "cells": 128, "mean_from_the_stack_with_no_layer": 0.113}, "r2SCAN": {"vacuum_step_hafnia_less_silica_eV": -1.328, "slab_gap_eV": 3.732, "highest_filled_state_shares": {"O": 0.93, "Si": 0.03, "Hf": 0.01, "Sc": 0.01, "Lu": 0.01}, "lowest_empty_state_shares": {"O": 0.42, "Si": 0.01, "Hf": 0.55, "Sc": 0.01, "Lu": 0.0}, "threshold_shift_V": 0.444, "largest_force_left_eV_per_angstrom": 0.114, "dopants": {"Lu": {"effective_coordination_number": 4.37, "oxygen_bond_angstrom": 2.153, "share_of_its_oxygens_on_Si": 0.5, "share_of_its_oxygens_on_Hf": 0.44}, "Sc": {"effective_coordination_number": 4.59, "oxygen_bond_angstrom": 2.057, "share_of_its_oxygens_on_Si": 0.25, "share_of_its_oxygens_on_Hf": 0.56}}, "Si_O_Si_bridges": 42, "oxygens_on_one_Si": 13, "O_O_bonds": 0}, "structure_from_the_learned_potentials": {"cell_angstrom": [10.5, 10.5, 29.0], "elements": "O Si O O O O Si O O O Si O O Si O O Si Si Si O O Si O O O Si Si O Si O O O Si O O Si Si O O Si O Si O Si O O O O Si Si O O Si O O Si O O Si O O O O O O O Si O O O Si O O O Hf O O O O O Hf O O Hf O O Hf O O O Hf O O O Hf O O O Hf O Hf O O O O O O O O O O O Hf O O Hf Hf Hf O O Hf O O Hf Hf Hf Hf Hf Hf Hf O O O Hf Hf Hf O O O O O O Hf O O O Sc O O O Lu Lu Sc O O Sc Sc O Lu O Lu O O O", "tags": "01001000101100110111010010110011010010011000100000010010000101110110111111221222111211221221211221211122211212222211212222212122211111112111121211111111111111111111", "positions_angstrom": [[7.891, 5.193, 6.498], [9.253, 1.854, 11.011], [6.822, 0.282, 8.228], [1.609, 0.13, 8.179], [2.099, 1.404, 10.339], [0.536, 1.276, 6.057], [8.693, 3.921, 7.162], [8.406, 7.182, 8.2], [8.828, 7.311, 17.765], [0.491, 7.145, 8.092], [8.632, 4.899, 10.17], [7.864, 1.84, 10.045], [2.058, 3.404, 5.548], [9.74, 7.282, 9.138], [9.788, 6.08, 10.256], [7.216, 9.056, 9.997], [4.563, 2.6, 8.437], [10.214, 8.19, 17.75], [6.591, 5.214, 13.804], [7.238, 5.63, 10.485], [5.439, 8.671, 7.931], [8.528, 9.188, 10.899], [3.94, 5.146, 5.41], [1.858, 6.798, 5.819], [2.081, 5.3, 9.836], [4.308, 0.776, 6.108], [5.75, 5.949, 11.067], [0.202, 8.675, 19.276], [6.03, 9.64, 9.082], [7.02, 7.79, 6.025], [3.264, 9.064, 12.125], [3.899, 1.134, 12.227], [7.302, 1.797, 8.494], [9.759, 8.622, 9.999], [4.41, 7.724, 5.664], [0.564, 7.515, 6.496], [4.135, 8.534, 10.898], [9.622, 7.086, 5.868], [4.414, 2.258, 5.36], [3.22, 2.172, 11.198], [9.112, 0.105, 11.434], [1.221, 1.483, 8.981], [6.127, 2.892, 8.535], [3.434, 6.524, 6.146], [5.648, 5.126, 12.44], [3.928, 3.719, 7.482], [5.436, 10.142, 5.751], [4.317, 1.161, 7.7], [8.194, 6.815, 6.619], [3.628, 3.622, 5.893], [8.135, 2.38, 7.21], [5.789, 4.361, 14.926], [0.884, 2.815, 6.478], [3.536, 6.479, 7.755], [10.285, 1.703, 9.686], [1.424, 10.497, 6.557], [8.848, 4.271, 8.723], [2.868, 0.084, 5.82], [5.616, 8.594, 6.315], [9.32, 3.753, 11.058], [0.703, 9.109, 6.238], [4.645, 9.96, 14.053], [8.11, 4.858, 13.553], [4.816, 9.816, 10.141], [10.112, 3.799, 6.389], [4.157, 2.703, 9.996], [3.293, 6.176, 9.325], [1.507, 2.741, 7.994], [4.707, 5.578, 9.918], [5.392, 7.56, 11.484], [3.351, 10.37, 13.1], [3.184, 7.681, 9.961], [0.082, 9.523, 16.993], [6.618, 8.557, 19.285], [10.048, 0.608, 22.111], [8.3, 9.991, 21.824], [8.286, 0.834, 17.862], [6.548, 9.669, 23.636], [8.299, 7.268, 21.632], [8.296, 2.018, 21.625], [1.433, 1.092, 15.624], [7.889, 9.86, 14.532], [1.008, 4.305, 18.681], [4.797, 8.522, 23.213], [0.811, 6.94, 17.503], [3.363, 1.856, 15.296], [1.296, 8.524, 23.217], [1.296, 4.745, 21.827], [6.084, 3.048, 18.838], [4.797, 9.992, 21.822], [8.297, 3.269, 23.211], [6.59, 5.768, 19.915], [8.298, 4.743, 21.824], [8.612, 3.76, 18.424], [7.908, 7.184, 19.609], [3.048, 1.977, 23.58], [3.052, 7.228, 23.589], [8.23, 2.85, 15.602], [6.547, 5.857, 22.116], [2.815, 8.513, 19.042], [9.667, 9.884, 13.565], [1.317, 1.559, 17.752], [4.795, 4.744, 21.825], [6.544, 7.229, 23.584], [6.546, 1.977, 23.578], [3.07, 5.836, 20.012], [3.475, 3.233, 19.461], [4.793, 7.269, 21.629], [10.161, 1.392, 19.922], [4.795, 2.018, 21.624], [10.044, 1.976, 23.583], [1.297, 9.993, 21.824], [3.047, 0.608, 22.11], [1.294, 7.271, 21.634], [9.982, 5.129, 15.894], [8.237, 1.984, 19.371], [8.299, 8.521, 23.215], [9.917, 5.081, 17.86], [3.046, 9.67, 23.637], [1.294, 2.02, 21.627], [4.796, 3.269, 23.21], [10.049, 9.668, 23.64], [10.044, 7.226, 23.593], [1.506, 6.933, 19.53], [10.047, 5.859, 22.118], [1.472, 2.546, 19.505], [1.295, 3.271, 23.213], [6.549, 0.606, 22.109], [3.046, 5.859, 22.117], [4.487, 0.223, 16.02], [2.761, 0.765, 19.91], [4.683, 0.188, 18.121], [6.11, 1.352, 16.073], [4.773, 4.857, 19.092], [4.848, 8.604, 18.399], [4.82, 1.627, 19.506], [6.546, 4.417, 23.638], [10.041, 0.703, 15.02], [0.999, 2.962, 15.011], [4.675, 6.652, 18.077], [9.98, 6.16, 19.886], [10.046, 4.416, 23.64], [1.635, 10.116, 18.441], [3.045, 4.417, 23.64], [2.579, 10.113, 16.652], [0.719, 5.025, 13.321], [6.432, 3.237, 16.54], [9.703, 2.056, 12.596], [5.051, 8.678, 16.415], [2.848, 5.61, 15.066], [6.454, 8.655, 13.612], [0.901, 4.506, 11.349], [8.198, 0.881, 15.951], [4.819, 4.396, 17.177], [6.262, 6.748, 14.401], [2.612, 3.72, 14.282], [9.55, 3.608, 14.267], [6.6, 0.855, 20.088], [4.689, 6.146, 15.959], [0.039, 8.269, 14.1], [0.798, 6.445, 14.866], [1.926, 0.092, 13.813], [8.22, 8.5, 12.326], [2.596, 3.351, 12.136]]}, "structure_after_r2SCAN": {"cell_angstrom": [10.5, 10.5, 29.0], "elements": "O Si O O O O Si O O O Si O O Si O O Si Si Si O O Si O O O Si Si O Si O O O Si O O Si Si O O Si O Si O Si O O O O Si Si O O Si O O Si O O Si O O O O O O O Si O O O Si O O O Hf O O O O O Hf O O Hf O O Hf O O O Hf O O O Hf O O O Hf O Hf O O O O O O O O O O O Hf O O Hf Hf Hf O O Hf O O Hf Hf Hf Hf Hf Hf Hf O O O Hf Hf Hf O O O O O O Hf O O O Sc O O O Lu Lu Sc O O Sc Sc O Lu O Lu O O O", "tags": "01001000101100110111010010110011010010011000100000010010000101110110111111221222111211221221211221211122211212222211212222212122211111112111121211111111111111111111", "positions_angstrom": [[7.891, 5.193, 6.498], [9.282, 1.862, 10.935], [6.822, 0.282, 8.228], [1.609, 0.13, 8.179], [2.025, 1.505, 10.381], [0.536, 1.276, 6.057], [8.693, 3.921, 7.162], [8.406, 7.182, 8.2], [9.28, 7.657, 17.612], [0.491, 7.145, 8.092], [8.621, 4.907, 10.16], [7.854, 1.846, 10.038], [2.058, 3.404, 5.548], [9.74, 7.282, 9.138], [9.804, 6.056, 10.234], [7.206, 9.052, 9.998], [4.563, 2.6, 8.437], [10.693, 8.486, 17.561], [6.745, 5.252, 13.689], [7.243, 5.679, 10.405], [5.439, 8.671, 7.931], [8.495, 9.187, 10.927], [3.94, 5.146, 5.41], [1.858, 6.798, 5.819], [2.075, 5.221, 9.782], [4.308, 0.776, 6.108], [5.76, 5.952, 11.008], [0.738, 8.945, 19.084], [6.03, 9.64, 9.082], [7.02, 7.79, 6.025], [3.305, 9.037, 12.132], [3.983, 1.114, 12.097], [7.302, 1.797, 8.494], [9.735, 8.6, 10.041], [4.41, 7.724, 5.664], [0.564, 7.515, 6.496], [4.142, 8.491, 10.876], [9.622, 7.086, 5.868], [4.414, 2.258, 5.36], [3.244, 2.191, 11.179], [9.086, 0.139, 11.385], [1.221, 1.483, 8.981], [6.127, 2.892, 8.535], [3.434, 6.524, 6.146], [5.747, 5.113, 12.381], [3.928, 3.719, 7.482], [5.436, 10.142, 5.751], [4.317, 1.161, 7.7], [8.194, 6.815, 6.619], [3.628, 3.622, 5.893], [8.135, 2.38, 7.21], [5.964, 4.392, 14.828], [0.884, 2.815, 6.478], [3.536, 6.479, 7.755], [10.243, 1.681, 9.576], [1.424, 10.497, 6.557], [8.848, 4.271, 8.723], [2.868, 0.084, 5.82], [5.616, 8.594, 6.315], [9.241, 3.73, 11.06], [0.703, 9.109, 6.238], [4.779, 10.093, 13.948], [8.267, 4.918, 13.444], [4.785, 9.789, 10.11], [10.112, 3.799, 6.389], [4.151, 2.709, 9.974], [3.28, 6.137, 9.316], [1.507, 2.741, 7.994], [4.691, 5.528, 9.901], [5.385, 7.526, 11.414], [3.453, 10.391, 13.016], [3.143, 7.628, 9.988], [0.575, 9.827, 16.812], [7.05, 8.803, 19.092], [10.483, 0.857, 21.946], [8.736, 10.241, 21.659], [8.715, 1.023, 17.776], [6.984, 9.919, 23.47], [8.734, 7.517, 21.467], [8.731, 2.268, 21.459], [1.591, 1.122, 15.559], [8.086, 10.076, 14.512], [1.452, 4.552, 18.503], [5.232, 8.771, 23.048], [1.236, 7.19, 17.317], [3.546, 2.003, 15.136], [1.732, 8.773, 23.051], [1.732, 4.994, 21.661], [6.5, 3.312, 18.693], [5.232, 10.242, 21.656], [8.732, 3.518, 23.045], [7.029, 6.027, 19.742], [8.733, 4.992, 21.659], [9.068, 4.001, 18.33], [8.352, 7.443, 19.441], [3.484, 2.226, 23.415], [3.487, 7.477, 23.424], [8.495, 3.053, 15.579], [6.983, 6.106, 21.95], [3.348, 8.656, 18.856], [9.796, 10.086, 13.437], [1.807, 1.73, 17.64], [5.23, 4.994, 21.66], [6.979, 7.478, 23.418], [6.982, 2.226, 23.413], [3.515, 6.068, 19.842], [3.889, 3.452, 19.382], [5.229, 7.518, 21.464], [10.584, 1.651, 19.788], [5.23, 2.268, 21.459], [10.479, 2.225, 23.418], [1.732, 10.243, 21.658], [3.482, 0.857, 21.944], [1.729, 7.52, 21.469], [10.25, 5.348, 15.76], [8.675, 2.221, 19.238], [8.734, 8.77, 23.05], [10.335, 5.32, 17.728], [3.481, 9.919, 23.471], [1.729, 2.27, 21.461], [5.231, 3.518, 23.045], [10.484, 9.917, 23.474], [10.48, 7.475, 23.427], [1.955, 7.154, 19.341], [10.482, 6.108, 21.953], [1.898, 2.778, 19.34], [1.731, 3.521, 23.047], [6.984, 0.855, 21.943], [3.481, 6.109, 21.952], [4.754, 0.499, 15.834], [3.206, 0.992, 19.799], [4.948, 0.378, 17.983], [6.383, 1.59, 16.042], [5.172, 5.09, 18.96], [5.364, 8.809, 18.098], [5.239, 1.856, 19.344], [6.982, 4.667, 23.473], [10.209, 0.878, 14.898], [1.154, 3.025, 14.99], [5.164, 6.845, 17.812], [10.404, 6.424, 19.71], [10.482, 4.666, 23.475], [2.234, 10.303, 18.337], [3.48, 4.667, 23.475], [2.983, 10.212, 16.473], [0.799, 5.06, 13.197], [6.726, 3.454, 16.474], [9.982, 2.025, 12.438], [5.676, 9.022, 16.133], [2.988, 5.692, 14.897], [6.584, 8.792, 13.904], [0.903, 4.358, 11.268], [8.435, 1.067, 15.888], [4.978, 4.48, 17.096], [6.418, 6.755, 14.327], [2.748, 3.762, 14.212], [9.777, 3.769, 14.235], [7.007, 1.1, 19.918], [4.842, 6.108, 15.783], [0.183, 8.46, 13.947], [0.997, 6.607, 14.604], [2.063, 0.178, 13.757], [8.205, 8.58, 12.382], [2.688, 3.37, 12.136]]}, "run_times": ["melt and quench of 2 cells with the learned potential PET-MAD, 64 runs (164 atoms): 2,068 to 5,318 s each on 4 vCPUs (AMD EPYC, Intel Xeon).", "r²SCAN relaxation, 128 runs (164 atoms): 130 to 958 s each on 16 vCPUs (AMD EPYC, Intel Xeon).", "HSE06 single point, 4 runs (164 atoms): 495 to 709 s each on 16 vCPUs (AMD EPYC)."]}